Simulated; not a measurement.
{"step": "CH3Br* → CH3* + Br*", "face": "Al₃Sc(111)", "about": "Part of a network of reactions for the thermal atomic layer deposition of Al3Sc on itself. The slab was cut from the crystal at rev-vdW-DF2's lattice (a = 4.094 Å), and is 7.3 Å thick, with its lowest 50% of atoms held and Al and Sc outermost. In rev-vdW-DF2 it had the lowest surface energy of 9 endings of 5 low-index faces that aren't polar, each in its smallest cell, at chemical potentials midway between those of the film's equilibria with its two neighbouring solids. In rev-vdW-DF2's tests of this slab with Cl, CO and an adatom, a finer k-mesh than the energies' moved an energy of adsorption by up to 0.03 eV (2.3%), a wider cell (where the site was the same) by 0.04 eV (2.8%), and more held layers by 0.11 eV (7.6%), where the percentages are of those energies' mean size.", "method": "Plane-wave PAW DFT in our DFT code. rev-vdW-DF2 made the structures and vibrations, from starts that learned potentials proposed, and r²SCAN+rVV10, optB88-vdW and RPBE are single points on those structures. optB88-vdW is close kin to rev-vdW-DF2, so their agreement shows little, and RPBE has no dispersion, so it binds large fragments too weakly. A star marks what is adsorbed. Each fragment is alone in its cell on a clean face, where a film that grows is crowded and rough. Energies are electronic, with no zero-point energy unless they say so. The slab is Al48Sc16, with its lowest 32 atoms held, in a cell of 1.16 nm² by 25 Å, with a dipole correction. Its k-mesh is 2×2 shifted for structures and 3×3 shifted for energies, which are extrapolated from a Gaussian smearing of 0.2 eV. Each energy had a search for lower electronic states. rev-vdW-DF2's also tested for a magnet, and the other methods have spin only where it found one. Wavenumbers are with the slab held still, so by the reduced mass the stretch of a bond to one of its atoms is too low, by up to about half where that atom is much the lighter. Reactants and products are each at their lowest found, and apart, from runs that aren't among those timed here. Free molecules and solids were relaxed in rev-vdW-DF2 too, in cells and meshes of their own, and each method has one cutoff for them and the slab. Atoms count as bonded within 1.22 times the sum of their covalent radii plus 0.1 Å, and hollows of different stacking aren't told apart.", "search": "The learned potential PET-MAD began 18 scans and 40 guesses with the bonds half made, and refined the lowest, which it also tried at 24 other places. Another learned potential climbed from 32 copies of the lowest tops. DFT tried 3 of the lowest paths, and a lower one may exist. Moves between sites and conformers are taken to be faster than the step. One calculator jumped between all these structures, which is the likely cause of any warning on its trajectory's energy.", "known_errors": ["Against 15 barriers of small molecules on Ru, Rh, Ir and NiAl, derived from measurements (three are those of functionals that match molecular beams, one of them RPBE), the mean absolute error was 0.41 eV (46% of the mean size) in rev-vdW-DF2, 0.50 (55%) in r²SCAN+rVV10, 0.35 (39%) in optB88-vdW and 0.16 (18%) in RPBE. On average rev-vdW-DF2 put the 7 from the gas 0.56 eV (77%) too low, the 5 splittings on the surface 0.29 eV (31%) too low and the 3 recombinations 0.28 eV (22%) too high. In rev-vdW-DF2, 29 differences between them of over 0.2 eV (0.87 on average) were 58% off, and 86% had the right sign. So rev-vdW-DF2 missed our pass mark (0.2 eV and 25%, with differences under 50% off and 85% right in sign). RPBE met it. Trends between faces are barely tested. No measured case had a halogen, a precursor or a large ligand, or was on Mo or a silicide.", "A random 162 steps were searched again on PET-MAD alone, about three times as hard and from another seed. In rev-vdW-DF2 its top was over 0.1 eV lower (about 14% of a typical barrier) in 24, and that much higher in 11. Only 10 of the lower ones were converged saddles that lead to the products, and those were at most 0.5 eV lower.", "As a test of the program alone, VASP made r²SCAN+rVV10 single points on the same structures for 1099 steps of smaller fragments without spin. Its barriers differed from our DFT code's by a mean 0.004 eV (0.6% of their mean size), and by at most 0.03."], "outcome": "The top is a saddle that was converged on DFT's forces, with a negative curvature along its mode. DFT relaxations from its two sides gave the structures before and after it. Those could stop at 0.05 eV/Å, so either may be a shelf and no true minimum.", "top_above_the_reactants_eV": {"rev-vdW-DF2": 0.44, "r²SCAN+rVV10": 0.31, "optB88-vdW": 0.4, "RPBE": 0.45, "range": "0.14 eV, 35% of their mean size (0.13 eV without RPBE)"}, "top_above_the_free_molecule_eV": {"rev-vdW-DF2": -0.22, "r²SCAN+rVV10": -0.37, "optB88-vdW": -0.3, "RPBE": 0.31, "range": "0.68 eV, 227% of their mean size (0.15 eV without RPBE)", "signs": "differ, but only by RPBE's"}, "reaction_energy_eV": {"rev-vdW-DF2": -1.68, "r²SCAN+rVV10": -1.82, "optB88-vdW": -1.69, "RPBE": -1.41, "range": "0.41 eV, 25% of their mean size (0.14 eV without RPBE)", "signs": "agree"}, "rates": {"about": "By transition-state theory, at kT/h over the highest in free energy of the top and the two sides, with no tunnelling, diffusion or count of equivalent paths. Where two fragments meet, a constant is per site, and is to be multiplied by both coverages. The adsorbate's atoms vibrate harmonically on a rigid slab, with imaginary modes and those under 50 cm⁻¹ raised to that, which understates the entropy of what is loosely bound.", "°C": [200, 300, 400], "forward": {"rev-vdW-DF2_zero_point_change_to_the_top_eV": -0.12, "rev-vdW-DF2_prefactor_over_the_top_at_300_°C_per_s": "2.7e+13", "log10_rate_constant_per_s": {"rev-vdW-DF2": [9.8, 10.5, 11.1], "r²SCAN+rVV10": [11.2, 11.7, 12.0], "optB88-vdW": [10.3, 10.9, 11.4], "RPBE": [9.7, 10.5, 11.0], "range": [1.5, 1.2, 1.0], "range_without_RPBE": [1.4, 1.2, 0.9]}}, "backward": {"rev-vdW-DF2_zero_point_change_to_the_top_eV": -0.06, "rev-vdW-DF2_prefactor_over_the_top_at_300_°C_per_s": "2.1e+14", "log10_rate_constant_per_s": {"rev-vdW-DF2": [-7.7, -3.8, -1.0], "r²SCAN+rVV10": [-7.9, -3.9, -1.1], "optB88-vdW": [-7.4, -3.5, -0.8], "RPBE": [-5.0, -1.6, 0.9], "range": [2.9, 2.3, 2.0], "range_without_RPBE": [0.5, 0.4, 0.3]}}, "from_the_gas": {"about": "Of an ideal gas that is trapped at every collision, and then either leaves or takes this step, on 15 sites a nm².", "collisions_per_site_and_s_at_10_Pa": [8300.0, 7500.0, 6900.0], "log10_chance_per_collision": {"rev-vdW-DF2": [0.0, 0.0, -0.1], "r²SCAN+rVV10": [0.0, 0.0, 0.0], "optB88-vdW": [0.0, 0.0, 0.0], "RPBE": [-4.2, -3.6, -3.1], "range": [4.2, 3.6, 3.1], "range_without_RPBE": [0.0, 0.0, 0.1]}}}, "in_rev-vdW-DF2": {"apart": {"CH3Br*": "Br to 1 Sc", "Br*": "Br to 2 Al and 1 Sc", "CH3*": "C to 1 Al and 1 Sc; H to 1 Sc"}, "along_the_path": {"before": {"eV_against_the_top_on_the_structures_mesh": -0.45, "parting_C1–Br5_Å": 2.0, "bonded": "Br to 1 Sc"}, "top": {"eV_against_the_top_on_the_structures_mesh": 0.0, "parting_C1–Br5_Å": 2.65, "bonded": "Br to 2 Al and 1 Sc"}, "after": {"eV_against_the_top_on_the_structures_mesh": -2.05, "parting_C1–Br5_Å": 4.49, "bonded": "C to 1 Al and 1 Sc; H to 1 Sc; Br to 2 Al and 1 Sc"}}, "at_the_top": {"bonds_to_the_slab_Å": {"Br5–Sc(s)": [2.67], "Br5–Al(s)": [2.87, 2.88]}, "own_bonds_Å": {"C1–H2": 1.09, "C1–H3": 1.09, "C1–H4": 1.09}, "bader_charge_e": -0.61, "bader_charges_e": {"C1": -0.1, "H2": 0.04, "H3": 0.04, "H4": 0.04, "Br5": -0.63}, "work_function_eV": {"clean": 4.43, "with_it": 4.32}, "d_band_centre_of_the_bonded_atoms_when_clean_eV": 1.95, "moment_of_the_cell_μB": 0.71, "largest_move_of_a_slab_atom_Å": 0.15, "wavenumbers_cm-1": "167i 19 37 42 65 78 131 424 446 744 1360 1362 3013 3178 3191", "structure_Å": "C1 0.00 0.00 3.81; H2 0.06 0.91 3.21; H3 0.85 -0.67 3.81; H4 -0.68 -0.02 4.66; Br5 -1.47 -1.39 2.10; Sc(s) -0.17 -2.18 -0.10; Al(s) -3.12 -2.27 -0.08; Al(s) -1.58 0.45 -0.11"}}, "notes": ["No barrier was sought between the gas and its adsorbed state."], "run_times": ["a search for a fragment's poses with the learned potential PET-MAD (69 atoms): 148 s on 16 vCPUs (AMD EPYC).", "a search for a step's saddles with the learned potential PET-MAD (69 atoms): 890 s on 16 vCPUs (AMD EPYC).", "rev-vdW-DF2 search for a saddle and its ends in our DFT code, with the learned potential PET-MAD choosing the steps, 3 runs (69 atoms): 305 to 762 s each on 16 vCPUs (AMD EPYC).", "rev-vdW-DF2 relaxation of a slab in our DFT code (64 atoms): 17 s on 16 vCPUs (AMD EPYC).", "rev-vdW-DF2 single point on a slab in our DFT code, with a search for lower electronic states, 4 runs (64 to 69 atoms): 14 to 280 s each on 16 vCPUs (AMD EPYC).", "r²SCAN+rVV10 single point on a slab in our DFT code, with a search for lower electronic states, 3 runs (64 to 69 atoms): 59 to 221 s each on 16 vCPUs (AMD EPYC).", "optB88-vdW single point on a slab in our DFT code, with a search for lower electronic states, 3 runs (64 to 69 atoms): 23 to 199 s each on 16 vCPUs (AMD EPYC).", "RPBE single point on a slab in our DFT code, with a search for lower electronic states, 3 runs (64 to 69 atoms): 12 to 136 s each on 16 vCPUs (AMD EPYC).", "searches for saddles and their ends with a learned potential, and not DFT (69 atoms): 53 s on one shared H100.", "rev-vdW-DF2 force constants of an adsorbate by finite differences in our DFT code, 2 runs (69 atoms): 417 to 533 s each on 16 vCPUs (AMD EPYC)."]}